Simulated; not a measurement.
{"fragment": "Al(dmap)(CH3)2", "formula": "AlC7H18NO", "abbreviations": {"dmap": "1-dimethylamino-2-propoxide, C5H12NO"}, "face": "NiAl(100)", "about": "Part of a network of reactions for the thermal atomic layer deposition of NiAl on itself. The slab was cut from the crystal at rev-vdW-DF2's lattice (a = 2.881 Å), and is 8.6 Å thick, with its lowest 57% of atoms held and Al outermost. In rev-vdW-DF2 its surface energy is 26% above that of the lowest face that was tried, (110), at chemical potentials midway between those of the film's equilibria with its two neighbouring solids. In rev-vdW-DF2's tests of this slab with Cl, CO and an adatom, a finer k-mesh than the energies' moved an energy of adsorption by up to 0.02 eV (1.4%), a wider cell (where the site was the same) by 0.007 eV (0.4%), and more held layers by 0.03 eV (1.9%), where the percentages are of those energies' mean size.", "method": "Plane-wave PAW DFT. rev-vdW-DF2 made the structures and vibrations, from starts that learned potentials proposed, and r²SCAN+rVV10, optB88-vdW and RPBE are single points on those structures. optB88-vdW is close kin to rev-vdW-DF2, so their agreement shows little, and RPBE has no dispersion, so it binds large fragments too weakly. A star marks what is adsorbed. Each fragment is alone in its cell on a clean face, where a film that grows is crowded and rough. Energies are electronic, with no zero-point energy unless they say so. The slab is Al72Ni54, with its lowest 72 atoms held, in a cell of 1.49 nm² by 27.5 Å, with a dipole correction. Its k-mesh is 2×2 shifted for structures and 3×3 shifted for energies, which are extrapolated from a Gaussian smearing of 0.2 eV. Each energy had a search for lower electronic states. rev-vdW-DF2's also tested for a magnet, and the other methods have spin only where it found one. Free molecules and solids were relaxed in rev-vdW-DF2 too, in cells and meshes of their own, and each method has one cutoff for them and the slab. Atoms count as bonded within 1.22 times the sum of their covalent radii plus 0.1 Å, and hollows of different stacking aren't told apart. Wavenumbers are with the slab held still, so by the reduced mass the stretch of a bond to one of its atoms is too low, by up to about half where that atom is much the lighter.", "search": "The learned potential PET-MAD relaxed 112 starts, which were made by docking it at random sites. It then tried 96 changes to the lowest. Another learned potential relaxed 144 more starts. DFT relaxed 4 of the proposed structures.", "known_errors": ["Against 9 binding energies of H, O and small molecules on Ru, Rh and Ir, derived from measurements, the mean absolute error was 0.33 eV (29% of the mean size) in rev-vdW-DF2, 0.49 (43%) in r²SCAN+rVV10, 0.33 (29%) in optB88-vdW and 0.29 (25%) in RPBE. In rev-vdW-DF2, all of them were too strong. RPBE's error is mostly that of NH₃ and two alkanes, which it binds too weakly or not at all. In rev-vdW-DF2, 7 differences between them of over 0.2 eV (0.61 on average) were 25% off, and 100% had the right sign. So rev-vdW-DF2 missed our pass mark (0.2 eV and 25%, with differences under 50% off and 85% right in sign). Trends between faces are barely tested. No measured case had a halogen, a precursor or a large ligand, or was on Mo or a compound.", "In all 26 whole reactions that were checked against tabulated enthalpies (of metal halides, carbonyls and RuO₄), all four methods put the way from the gaseous precursor to the film too far uphill, by a mean 1.6 to 1.9 eV a molecule (47% to 57% of the mean size). Their spread doesn't show this error, and how it's shared among the steps is unknown.", "A random 75 early fragments were searched again, about three times as hard and from another seed. In rev-vdW-DF2 that found a state over 0.1 eV lower (3% of a mean formation energy) in 6 of them, by at most 0.8 eV. The larger ones among them had had about 50 to 65 starts on PET-MAD, where later ones have 112."], "first_starts_that_became_something_else_on_PET-MAD": {"Al(dmap)(CH3)* + CH3*": 26, "Al(dmap)* + 2 CH3*": 5}, "adsorption_energy_eV": {"reaction": "Al(dmap)(CH3)2(g) → Al(dmap)(CH3)2*", "rev-vdW-DF2": -2.24, "r²SCAN+rVV10": -2.45, "optB88-vdW": -2.32, "RPBE": -0.56, "range": "1.89 eV, 100% of their mean size (0.21 eV without RPBE)", "signs": "agree"}, "formation_energy_eV": {"reaction": "Al(solid) + 7 CH4(g) + H2O(g) + NH3(g) → Al(dmap)(CH3)2* + 7.5 H2(g)", "rev-vdW-DF2": 1.98, "r²SCAN+rVV10": 2.33, "optB88-vdW": 1.59, "RPBE": 5.25, "range": "3.66 eV, 131% of their mean size (0.74 eV without RPBE)", "signs": "agree"}, "desorption": {"about": "Whole, by detailed balance with an ideal gas, assuming that every collision sticks with no barrier, on 15 sites a nm². It may react sooner. The adsorbate's atoms vibrate harmonically on a rigid slab, with imaginary modes and those under 50 cm⁻¹ raised to that, which understates the entropy of what is loosely bound.", "°C": [200, 300, 400], "rev-vdW-DF2_zero_point_change_on_adsorbing_eV": 0.01, "free_energy_of_adsorption_at_10_Pa_eV": {"rev-vdW-DF2": [-0.71, -0.39, -0.08], "r²SCAN+rVV10": [-0.92, -0.61, -0.3], "optB88-vdW": [-0.79, -0.48, -0.17]}, "log10_rate_constant_per_s": {"rev-vdW-DF2": [-3.7, 0.3, 3.1], "r²SCAN+rVV10": [-6.0, -1.6, 1.5], "optB88-vdW": [-4.6, -0.4, 2.5], "range": [2.3, 1.9, 1.6]}, "unbound_at_this_structure_or_too_weakly_bound_for_a_rate_in": ["RPBE"]}, "in_rev-vdW-DF2": {"bonded": "Al to 3 Al; C to 1 Al; O to 1 Al; N to 1 Al", "bonds_to_the_slab_Å": {"Al1–Al(s)": [2.49, 2.95, 3.15], "C2–Al(s)": [2.13], "O16–Al(s)": [1.91], "N20–Al(s)": [2.23]}, "own_bonds_Å": {"Al1–C2": 2.27, "Al1–C6": 1.98, "C10–C14": 1.52, "Al1–O16": 1.92, "C14–O16": 1.45, "C14–C17": 1.53, "C17–N20": 1.51, "N20–C21": 1.48, "N20–C25": 1.49}, "bader_charge_e": "not given, as its basins were doubtful", "work_function_eV": {"clean": 4.24, "with_it": 3.25}, "largest_move_of_a_slab_atom_Å": 0.2, "wavenumbers_cm-1": "76 77 81 101 110 130 142 150 171 174 196 213 219 223 239 252 276 292 301 318 342 361 365 400 449 477 488 511 564 602 617 646 658 797 829 890 909 967 997 1036 1073 1078 1120 1155 1167 1184 1192 1205 1280 1310 1356 1362 1364 1370 1371 1382 1401 1404 1409 1414 1422 1425 1430 1435 1440 1447 2836 2878 2891 2897 2909 2916 2926 2930 2964 2972 2981 2986 2995 2999 2999 2999 3016 3026", "poses_and_their_eV_above_it_on_the_structures_mesh": [["Al to 3 Al; C to 1 Al; O to 1 Al; N to 1 Al", 0.0], ["Al to 3 Al; C to 1 Al; O to 1 Al; N to 1 Al", 0.04], ["Al to 4 Al; C to 1 Al; O to 1 Al; N to 1 Al", 0.05]], "structure_Å": "Al1 0.00 0.00 2.19; C2 -1.82 1.35 2.23; H3 -2.53 2.18 2.01; H4 -1.08 1.89 2.86; H5 -2.38 0.64 2.86; C6 -0.15 -0.55 4.09; H7 -0.12 0.29 4.81; H8 -1.13 -1.04 4.22; H9 0.60 -1.29 4.40; C10 2.54 2.53 3.57; H11 2.97 3.18 2.78; H12 3.13 2.66 4.49; H13 1.51 2.86 3.76; C14 2.54 1.07 3.12; H15 2.10 0.46 3.92; O16 1.68 0.90 1.97; C17 3.98 0.61 2.90; H18 4.47 0.69 3.89; H19 4.51 1.30 2.22; N20 4.22 -0.79 2.39; C21 3.28 -1.76 3.00; H22 3.59 -2.77 2.71; H23 2.26 -1.59 2.62; H24 3.29 -1.67 4.10; C25 5.58 -1.16 2.86; H26 5.84 -2.16 2.49; H27 5.61 -1.16 3.97; H28 6.32 -0.44 2.47; Al(s) 2.08 1.12 0.11; Al(s) -1.80 1.07 0.12; Al(s) 0.09 -1.06 -0.06; Al(s) 4.19 -0.93 0.17"}, "doubts": ["Some of these results are doubtful; see the notes after them."], "notes_on_the_results": {"doubts": ["In DFT 1 of its 4 starts didn't stay whole, and the lowest of those became Al(dmap)(CH3)* + CH3*, so this minimum may be a high and short-lived one, whose energy is no guide to how strongly the face binds it."]}, "run_times": ["a search for a fragment's poses with the learned potential PET-MAD (154 atoms): 1,309 s on 16 vCPUs (AMD EPYC).", "relaxations with a learned potential, and not DFT (154 atoms): 22 s on one shared H100.", "rev-vdW-DF2 relaxation of a slab, 5 runs (126 to 154 atoms): 69 to 972 s each on 16 vCPUs (AMD EPYC, Intel Xeon).", "rev-vdW-DF2 single point on a slab, with a search for lower electronic states, 4 runs (126 to 154 atoms): 41 to 2,270 s each on 16 vCPUs (AMD EPYC, Intel Xeon).", "r²SCAN+rVV10 single point on a slab, with a search for lower electronic states, 2 runs (126 to 154 atoms): 311 to 622 s each on 16 vCPUs (Intel Xeon).", "optB88-vdW single point on a slab, with a search for lower electronic states, 2 runs (126 to 154 atoms): 82 to 259 s each on 16 vCPUs (AMD EPYC, Intel Xeon).", "RPBE single point on a slab, with a search for lower electronic states, 2 runs (126 to 154 atoms): 63 to 196 s each on 16 vCPUs (AMD EPYC, Intel Xeon).", "rev-vdW-DF2 force constants of an adsorbate by finite differences in the DFT code, 5 runs (154 atoms): 925 to 1,814 s each on 16 vCPUs (AMD EPYC, Intel Xeon)."]}